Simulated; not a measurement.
{"formula": "Sc3RuC3", "space_group": "Cmcm", "property": "relaxed structure and formation energy", "method": {"name": "r²SCAN", "program": "dft", "known_error": "On alloys and other crystals with few anions or none in our tests, it missed measured formation enthalpies by 0.05 eV per atom and volumes by 1.5% on average. Its competing phases and elements may have used any of our builds. Put on one zero, their energies agreed within 0.13 meV per atom in nine of ten, but about one magnetic run in fifty ended in another state."}, "notes": ["A learned potential took the relaxation's first steps, and DFT finished it. No distortion of lower symmetry was looked for, except any that an order of spins or orbitals brings, so the crystal may be unstable against one.", "The hull is built from a list of measured and predicted phases of these elements, in the same method. Most of those were relaxed by a learned potential and then loosely by DFT, which in a few left the potential's cell as it was.", "In our tests the cohesive energies of 22 transition metals missed by 0.4 eV per atom on average, and a compound carries its elements' errors in proportion.", "The states at the Fermi level are averaged over about 0.1 eV.", "A label such as Sc1 counts that element's sites, in the structure's order.", "The formation energy is relative to hcp Sc (ferromagnetic in r²SCAN, unlike the real metal; the moments lower that metal by about 40 meV per Sc atom), hcp Ru and graphite.", "Our list of phases has no other structure of this formula, so none was compared."], "caution": "Some of these results are doubtful; see the notes after them.", "structure": {"cell": {"a": 8.294, "b": 9.758, "c": 4.695}, "sites": [["Sc", "4c", 0, 0.1079, 0.25], ["Sc", "8g", 0.2221, 0.3808, 0.25], ["Ru", "4c", 0, 0.6871, 0.25], ["C", "4c", 0, 0.8814, 0.25], ["C", "8g", 0.2169, 0.6212, 0.25]], "relaxed_in": "r²SCAN", "before_relaxation": {"source": "a calculated one from the Alexandria database", "space_group": "Cmcm", "cell": {"a": 8.378, "b": 9.727, "c": 4.7}, "sites": [["Sc", "4c", 0, 0.1087, 0.25], ["Sc", "8g", 0.225, 0.38, 0.25], ["Ru", "4c", 0, 0.6855, 0.25], ["C", "4c", 0, 0.8819, 0.25], ["C", "8g", 0.2192, 0.6226, 0.25]]}}, "values": {"formation_energy_eV_per_atom": -0.526, "energy_above_hull_meV_per_atom": 71, "cohesive_energy_eV_per_atom": 6.41, "band_gap_eV": 0.0, "states_at_fermi_level_per_eV_per_atom": 0.64, "unenhanced_sommerfeld_coefficient_mJ_per_K2_per_mol_of_atoms": 1.51, "density_g_per_cm3": 4.75, "volume_Å3_per_atom": 13.57, "magnetic_order": "ferromagnetic", "kind_of_order_is_decided_in_this_method": false, "net_moment_μB_per_formula_unit": 0.33, "dimensions_of_bonding": 3, "is_polar": false, "nearest_neighbours_Å": {"Ru–C": 1.9, "Sc–C": 2.21}, "neighbours": {"Sc1": "5 C (1 at 2.21 and 4 at 2.35 Å), 2 Ru at 3.08 Å and 10 Sc at 3.15 to 3.29 Å", "Sc2": "5 C (1 at 2.30, 3 at 2.35 and 1 at 2.58 Å), 3 Ru (1 at 2.98 and 2 at 3.06 Å) and 9 Sc at 3.20 to 3.68 Å [1 more Ru at 3.51 Å]", "Ru": "3 C (1 at 1.90 and 2 at 1.91 Å) and 8 Sc (2 at 2.98, 4 at 3.06 and 2 at 3.08 Å) [distorted RuC₃ trigonal plane]", "C1": "1 Ru at 1.90 Å and 5 Sc (1 at 2.21, 2 at 2.30 and 2 at 2.35 Å)", "C2": "1 Ru at 1.91 Å and 5 Sc (4 at 2.35 and 1 at 2.58 Å)"}, "lowest_mixture_of_other_formulas": [{"formula": "Sc3RuC4", "space_group": "C2/m", "share_of_atoms": 0.686, "formation_energy_eV_per_atom": -0.589, "structure_is_from": "the Materials Project"}, {"formula": "Sc4C3", "space_group": "I-43d", "share_of_atoms": 0.2, "formation_energy_eV_per_atom": -0.641, "structure_is_from": "the Materials Project"}, {"formula": "ScRu", "space_group": "Pm-3m", "share_of_atoms": 0.114, "formation_energy_eV_per_atom": -0.559, "structure_is_from": "the Materials Project"}], "energy_above_that_mixture_meV_per_atom": 71}, "notes_on_the_results": {"notes": ["Through its 5 C, Sc1 shares edges with 8 Sc, and corners with 4 Sc (Sc–C–Sc 82 to 175°) and 5 Ru. Through its 5 C, Sc2 shares edges with 7 Sc and 1 Ru, and corners with 6 Sc (Sc–C–Sc 82 to 180°) and 3 Ru. Through its 3 C, Ru shares edges with 2 Sc, and corners with 11 Sc.", "The magnetic order is undecided, since the lowest states are too close to rank with confidence. DFT often gives a metal weak moments that the real one lacks, so this one's may not be real."]}, "run_times": {"relaxation_and_ground_state": ["The learned potential PET-MAD, first guess at the structure, which DFT may not use (14 atoms): 11 s on 4 vCPUs (Intel Xeon).", "r²SCAN single point, 5 runs (14 atoms): from 12 s (180 k-points, light settings) to 38 s (180 k-points, spin-polarised, light settings) on 4 vCPUs, summing to 2.1 min.", "r²SCAN single point, 7 runs: from 11 s (14 atoms, 512 k-points) to 59 s (28 atoms, 90 k-points, spin-polarised, light settings) on 16 vCPUs, summing to 3.5 min.", "r²SCAN relaxation, 2 runs (14 atoms, 200 k-points): 9 s (4 steps) and 31 s (spin-polarised, 6 steps) on 16 vCPUs (AMD EPYC).", "r²SCAN single point with band energies (14 atoms, 512 k-points, bands at 202 k-points, spin-polarised): 26 s on 16 vCPUs (AMD EPYC).", "Together these used 83 vCPU-minutes."]}}